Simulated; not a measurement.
{"fragment": "NH3", "formula": "H3N", "covered_by": "Br*, 7 in the cell, or 6.3 a nm²", "face": "Mo(321)", "about": "Part of a network of reactions for the thermal atomic layer deposition of Mo on itself. The slab was cut from the crystal at rev-vdW-DF2's lattice (a = 3.149 Å), and is 8.2 Å thick, with its lowest 45% of atoms held. It has narrow (110) terraces, between close-packed steps. In rev-vdW-DF2's tests of this slab with Cl, CO and an adatom, a finer k-mesh than the energies' moved an energy of adsorption by up to 0.02 eV (0.9%), a wider cell (where the site was the same) by 0.010 eV (0.5%), and more held layers by 0.007 eV (0.4%), where the percentages are of those energies' mean size.", "method": "Plane-wave PAW DFT in our DFT code. rev-vdW-DF2 made the structures and vibrations, from starts that learned potentials proposed, and r²SCAN+rVV10, optB88-vdW and RPBE are single points on those structures. optB88-vdW is close kin to rev-vdW-DF2, so their agreement shows little. RPBE has no dispersion, so it binds large fragments too weakly, to the slab and to each other. A star marks what is adsorbed. Energies are electronic, with no zero-point energy unless they say so. PET-MAD ran with D3 dispersion. The slab is Mo66, with its lowest 30 atoms held, in a cell of 1.11 nm² by 25 Å, with a dipole correction. Its k-mesh is 2×2 shifted for structures and 3×3 for energies, which are extrapolated from a Gaussian smearing of 0.2 eV. Each energy had a search for lower electronic states. rev-vdW-DF2's also tested for a magnet, and the other methods have spin only where it found one. In a bond or a structure the slab's atoms are marked (s) and the layer's (l), and z is from the slab's highest atom under the layer alone. Atoms count as bonded within 1.22 times the sum of their covalent radii plus 0.1 Å, and hollows of different stacking aren't told apart. Wavenumbers are with the slab held still, so by the reduced mass the stretch of a bond to one of its atoms is too low, by up to about half where that atom is much the lighter. The layer is held still too, so the stretch of a heavy atom's bond to one of its light atoms can be several times too low. The layer's copies are spectators, and whatever the equation names is added to them. Every structure has that same count, which stay whole on the slab but are arranged anew, and its energy is taken against the layer alone, as its own search arranged it, which needn't be the lowest way. What is added can squeeze the spectators into the rest of a small cell, which can cost more than on a wide face at this coverage. Only a metal atom that is added, bare or in a complex, may bond to spectators, and not if one of its ligands is their like. Any other bond to one counts as another species, and so as another step. Whether such a layer would form, or last at a process's temperature, isn't tested here.", "the_layer_alone_in_rev-vdW-DF2": {"copies_by_their_bonds": {"Br to 3 Mo": 4, "Br to 2 Mo": 3}}, "known_errors": ["Against 9 binding energies of H, O and small molecules on Ru, Rh and Ir, derived from measurements, the mean absolute error was 0.33 eV (29% of the mean size) in rev-vdW-DF2, 0.49 (43%) in r²SCAN+rVV10, 0.33 (29%) in optB88-vdW and 0.29 (25%) in RPBE. In rev-vdW-DF2, all of them were too strong. RPBE's error is mostly that of NH₃ and two alkanes, which it binds too weakly or not at all. In rev-vdW-DF2, 7 differences between them of over 0.2 eV (0.61 on average) were 25% off, and 100% had the right sign. So rev-vdW-DF2 missed our pass mark (0.2 eV and 25%, with differences under 50% off and 85% right in sign). Trends between faces are barely tested. No measured case had a halogen, a precursor or a large ligand, or was on Mo or a compound.", "That check is of clean faces. Among spectators only two values were checked, water's binding among O on Ru and CO's barrier to burning among O on Rh (with 0.44 of a layer, against the measured 0.5), and the mean absolute error was 0.18 eV (20% of the mean size) in rev-vdW-DF2, 0.33 (37%) in r²SCAN+rVV10, 0.18 (21%) in optB88-vdW and 0.27 (30%) in RPBE. These are too few for a pass.", "A lower arrangement may exist. A fragment that is no step's reactant has seldom had such a start.", "Of 161 random states and tops on covered faces, a search twice as long from another seed found one lower by over 0.1 eV for 29 (18%), by 1.12 eV at most, and only a higher one for 25. It found one for 1 of the 2 that had none.", "In 14 random cases with no spin in the narrower cells, VASP's r²SCAN+rVV10 gave the saddles' heights over their two ends within 0.008 eV of this program's on average (1.0% of their mean size), and 0.04 eV at worst."], "search": "The learned potential PET-MAD relaxed 68 starts, and then 32 changes to the lowest. Another learned potential relaxed the lowest again. DFT relaxed 3 of the proposed structures.", "reaction": "NH3(g) → NH3*", "its_energy_eV": {"covered": {"rev-vdW-DF2": -1.05, "r²SCAN+rVV10": -1.2, "optB88-vdW": -1.09, "RPBE": -0.46, "range": "0.74 eV, 78% of their mean size (0.15 eV without RPBE)", "signs": "agree"}, "clean": {"rev-vdW-DF2": -1.19, "r²SCAN+rVV10": -1.3, "optB88-vdW": -1.19, "RPBE": -0.76}}, "rise_from_the_clean_face_eV": {"rev-vdW-DF2": 0.14, "r²SCAN+rVV10": 0.09, "optB88-vdW": 0.1, "RPBE": 0.3, "range": "0.21 eV, 133% of their mean size (0.05 eV without RPBE)", "signs": "agree"}, "in_rev-vdW-DF2": {"bonded": "N to 1 Mo", "bonded_on_the_clean_face": "N to 1 Mo", "bonds_to_the_slab_Å": {"N1–Mo(s)": [2.29]}, "own_bonds_Å": {"N1–H2": 1.03, "N1–H3": 1.03, "N1–H4": 1.03}, "bader_charge_e": 0.08, "bader_charges_e": {"N1": -1.08, "H2": 0.38, "H3": 0.39, "H4": 0.38}, "work_function_eV": {"the_layer_alone": 4.72, "with_it": 4.56}, "wavenumbers_cm-1": "85 150 174 334 568 603 1189 1555 1568 3307 3407 3420", "to_the_nearest_spectators_Å": ["H3–Br(l) 2.82", "H2–Br(l) 3.28", "N1–Br(l) 3.40"], "structure_Å": "N1 0.00 0.00 1.40; H2 0.65 0.44 2.06; H3 -0.96 0.24 1.68; H4 0.09 -1.02 1.50; Mo(s) 0.40 0.60 -0.78; Br(l) -3.11 -1.53 2.11; Br(l) 3.14 2.58 1.99; Br(l) 3.21 -1.07 1.73"}, "run_times": ["a search for a fragment's layers with the learned potential PET-MAD (80 atoms): 1,200 s on 16 vCPUs (AMD EPYC).", "anneals by molecular dynamics, and relaxations with a learned potential, and not DFT (73 atoms): 96 s on one shared H100.", "relaxations with a learned potential, and not DFT, 2 runs (73 to 77 atoms): 1 s each on one shared H100.", "rev-vdW-DF2 relaxation of a slab in our DFT code, 8 runs (73 to 77 atoms): 66 to 196 s each on 16 vCPUs (AMD EPYC, Intel Xeon).", "rev-vdW-DF2 single point on a slab in our DFT code, with a search for lower electronic states, 3 runs (73 to 77 atoms): 28 to 657 s each on 16 vCPUs (AMD EPYC, Intel Xeon).", "a search for a fragment's poses with the learned potential PET-MAD (70 atoms): 137 s on 16 vCPUs (AMD EPYC).", "a search for a fragment's poses among spectators with the learned potential PET-MAD (77 atoms): 123 s on 16 vCPUs (AMD EPYC).", "r²SCAN+rVV10 single point on a slab in our DFT code, with a search for lower electronic states, 2 runs (73 to 77 atoms): 178 to 216 s each on 16 vCPUs (AMD EPYC, Intel Xeon).", "optB88-vdW single point on a slab in our DFT code, with a search for lower electronic states, 2 runs (73 to 77 atoms): 58 to 63 s each on 16 vCPUs (AMD EPYC).", "RPBE single point on a slab in our DFT code, with a search for lower electronic states, 2 runs (73 to 77 atoms): 48 to 66 s each on 16 vCPUs (AMD EPYC).", "rev-vdW-DF2 force constants of an adsorbate by finite differences in our DFT code (77 atoms): 438 s on 16 vCPUs (Intel Xeon)."]}